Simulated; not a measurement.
{"reaction": "[Ce(C₃H₃O₄)(OH)(H₂O)₆]²⁺ ⇌ [Ce(C₃H₂O₄)(OH)(H₂O)₄]⁺ + 2 H₂O + H⁺", "what": "Loss of a proton from Ce(IV) with 1 × malonate, at a net charge of +2", "ligand": {"name": "malonate", "as_a_neutral_molecule": "C₃H₄O₄", "SMILES_without_its_movable_protons,_and_with_its_donors_numbered": "[O-:1]C(=[O:2])CC([O-:3])=[O:4]"}, "about": "An equilibrium in water at 25 °C and infinite dilution, of the sort that decides what wet etches, cleans and polishes dissolve and keep in solution. A complex here has one central atom, and is given in its lowest form found, with whatever number of bound waters that has. Ions and ligands are crossed to fill series, so many of these species would really precipitate, polymerise or react further, or form too slowly to be seen, and none of that is considered.", "series": ["Loss of a proton from M(IV) with 1 × malonate, at a net charge of +2", "Loss of a proton from Ce(IV) with 1 × L, at a net charge of +2", "Loss of a proton from Ce(IV) with n × malonate, at a net charge of +4 − 2n", "Loss of a proton from Ce(IV) with 1 × malonate, at a net charge of q"], "method": {"solvent": "There are two models of the water, both inside a continuum. The fuller one gives each solute 12 explicit outer waters, beyond any that are bound to its centre. The other has no outer waters. The continuum has no hydrogen bonds, and hydrates small or highly charged ions too weakly, so without outer waters a reaction that neutralises charge is often too favourable by many powers of ten.", "structures": "The learned potential OrbMol-v2, with a cheap continuum and corrections from DFT, searched the number of bound waters, the donors, the protons' places, the shape and the conformation. The lowest forms were then relaxed in B3LYP-D4 by PySCF, in C-PCM water with SMD's radii, with def2-SVP on H to F, def2-TZVP on heavier atoms (less the main groups' f functions), and diffuse functions on N, chalcogens and halogens. They were ranked by their free energy in ωB97M-V, the main method, less 8 kJ/mol for each bound water, which is our estimate of its gain from outer waters. The lowest was given outer waters, as were any close second and any likely form with one or two more bound waters, which may last only among outer ones. The lowest of those was then taken, by that method and the potential's vibrations, or by DFT's own where those were in doubt. It's used in every method. The model with no outer waters uses the form from which that cluster was begun, which needn't be its own lowest. Except under its clusters, a species is described below as it is with no outer waters.", "outer_waters": "The learned potential searched about 250 arrangements of the outer waters on that form, and B3LYP-D4 relaxed the whole of the likeliest cluster in which the solute keeps its protons and ligands. Its vibrations are from one-sided differences of DFT's forces, less the potential's estimate of their anharmonic error. A solute X has the chemical potential of X(H₂O)₁₂, less that of (H₂O)₁₂ at a twelfth of the liquid's concentration. One minimum so stands for the liquid's many arrangements. Bound waters may come off as it relaxes, which leaves more than 12 outer ones, and those further ones are subtracted at water's own chemical potential. The solute's conformation isn't searched again among the waters, so it may keep an inner hydrogen bond that they would really open. A free ligand, or an ion with only water's ligands, usually has the mean of two or three independent searches. Any CCSD(T) value with outer waters is ωB97M-V's, plus what CCSD(T) changes in the reaction without them, in which each proton is for this counted as H₃O⁺ less H₂O. There is none if a species has another form among the waters.", "free_energies": "All methods share the terms for nuclear motion: a rigid rotor with B3LYP-D4's unscaled harmonic vibrations, from differences of its forces, with Grimme's free-rotor entropy for modes under about 100 cm⁻¹. Small imaginary wavenumbers, which waters' nearly free turns often give, count as real. The terms include the spin's multiplicity and the symmetry number, which for a complex and its clusters is that of its donors on the nearest ideal polyhedron, halved if it's chiral and its ligand isn't. A linear complex has the whole molecule's, if that is larger. Other forms, conformers and orbital degeneracy aren't counted. Solutes are at 1 mol/L, and water is the pure liquid.", "stand_ins": "So it searched again, with a closed-shell element standing in for the centre, for the forms and outer waters of [Ce(C₃H₃O₄)(OH)(H₂O)₆]²⁺, and for the forms and outer waters of [Ce(C₃H₂O₄)(OH)(H₂O)₄]⁺. DFT relaxed both results with the real element, and the second was taken if it was clearly lower or a new form.", "energies": "Final energies are single points by PySCF, in the def2-TZVPD basis with density fitting, in SMD's continuum of water at 25 °C, with SMD18's radii for Br and I and at least 2 Å for each metal. Elements past Kr have def2's scalar-relativistic core potentials, and there is no other relativity, no spin–orbit coupling and no counterpoise correction. The second continuum is C-PCM, with 1.2 times the van der Waals radii (1.32 Å for H, and at least 2.4 Å for metals) and no surface tensions. The values in a vacuum are on the same structures. There most ions with two or more negative charges don't bind their last electrons, which only the basis holds in. Ce has def2-TZVP, with no diffuse functions.", "water": "With outer waters, a water molecule's chemical potential is the step from (H₂O)₁₂ to (H₂O)₁₃, by the means of about 16 searches of each. Without them, it's that of one molecule in the continuum, at 55.34 mol/L.", "protons": "With outer waters, the proton's chemical potential is calculated, as the step from (H₂O)₁₂ to H⁺(H₂O)₁₂. Without them it isn't calculated: its hydration free energy is −1112.5 kJ/mol, which Tissandier and colleagues derived from measurements (as given by Kelly, Cramer and Truhlar, J. Phys. Chem. B 111, 408).", "properties": "Charges, spins and Wiberg's bond orders are of ωB97M-V's orbitals in SMD, in intrinsic atomic orbitals that are built on the free atoms' Hartree–Fock orbitals. The frontier levels are that calculation's too, where the lowest empty one is often a diffuse state, and the dipole is about the centre of mass.", "tests": "Of 464 species that were searched again with twice the starts, 13 came out over 14 kJ/mol lower with outer waters, which is 2.5 powers of ten in a constant, and 13 as much higher. The largest fall was 25 kJ/mol. Of 925 searches of outer waters on ions that had several, 1 ended over 25 kJ/mol above their middle one, or the lower of two. Such a stray is left out, but wouldn't be noticed in a complex with a ligand, which nearly always has only one. In 189 reactions with no outer waters, ωB97M-V/def2-QZVPPD was 2.9 kJ/mol from the main method on average (4.2% of their free energies' mean size). In 189 reactions with no outer waters, ωB97M-V by Psi4 was 0.9 kJ/mol from the main method on average (1.3% of their free energies' mean size).", "runs": "The runs below include those on rival forms, whose warnings needn't apply to the forms that are used."}, "results": [{"model": "with 12 outer waters", "equation": "[Ce(C₃H₃O₄)(OH)(H₂O)₆]²⁺ ⇌ [Ce(C₃H₂O₄)(OH)(H₂O)₄]⁺ + 2 H₂O + H⁺", "known_error": "Against 183 pKa values of complexes and oxoacids that were measured, or follow from measured constants, ωB97M-V's values with 12 outer waters were 1.6 powers of ten off on average (26% of their mean size), with a mean error of −0.3. The other methods' average misses were: PBE0-D3(BJ) 2.2, r²SCAN-D4 2.6, CCSD(T) 2.1 (on 81). Between like-charged cases that differ only in the ion or the ligand, the 1548 changes were off by 55% of their measured mean size, and 90% of the 1221 of a power of ten or more had the right sign. Within one oxidation state, the 563 changes were off by 80% of their measured mean size, and 85% of the 362 of a power of ten or more had the right sign. The check of ωB97M-V, whose marks were 2 powers of ten, 50% and 85%, was missed. For the 27 with this case's charges, the mean error was −0.4, with a standard deviation of 1.6. Too few have this ion or this ligand to give an error for those.", "scatter": "Independent searches of one solute's outer waters scatter by about 6 kJ/mol, which here is a standard deviation of about 1.4 in the value.", "pKa": {"ωB97M-V": 3.1, "PBE0-D3(BJ)": -1.3, "r²SCAN-D4": 0.3}, "agreement": "The 3 methods differ in sign, and span 4.4, or 142% of ωB97M-V's value. They share the structures and the model of the water, whose errors aren't in that spread."}, {"model": "with no outer waters", "equation": "[Ce(C₃H₃O₄)(OH)(H₂O)₆]²⁺ ⇌ [Ce(C₃H₂O₄)(OH)(H₂O)₄]⁺ + 2 H₂O + H⁺", "known_error": "Against 184 pKa values of complexes and oxoacids that were measured, or follow from measured constants, ωB97M-V's values with no outer waters were 3.7 powers of ten off on average (61% of their mean size), with a mean error of −1.6. The other methods' average misses were: PBE0-D3(BJ) 3.7, r²SCAN-D4 3.6, LC-ωPBE-D3(BJ) 3.8, CCSD(T) 4.3 (on 98). Between like-charged cases that differ only in the ion or the ligand, the 1583 changes were off by 91% of their measured mean size, and 87% of the 1256 of a power of ten or more had the right sign. Within one oxidation state, the 564 changes were off by 118% of their measured mean size, and 85% of the 363 of a power of ten or more had the right sign. The check of ωB97M-V, whose marks were 2 powers of ten, 50% and 85%, was missed. For the 27 with this case's charges, the mean error was −3.1, with a standard deviation of 2.6. Too few have this ion or this ligand to give an error for those.", "pKa": {"ωB97M-V": -3.4, "PBE0-D3(BJ)": -2.2, "r²SCAN-D4": -1.9, "LC-ωPBE-D3(BJ)": -2.7}, "agreement": "The 4 methods agree in sign, and span 1.5, or 44% of ωB97M-V's value. They share the structures and the model of the water, whose errors aren't in that spread.", "in_another_continuum": {"ωB97M-V in C-PCM": -3.5}}], "free_energy's_parts_kJ_per_mol": {"ωB97M-V energy in a vacuum": 874.4, "ωB97M-V SMD solvation": 335.7, "the protons' cited hydration": -1112.5, "B3LYP-D4 nuclear motion, with spin and symmetry": -117.0, "total with no outer waters": -19.5, "ωB97M-V change to the model with outer waters": 37.0, "total with 12 outer waters": 17.6}, "species": [{"species": "[Ce(C₃H₃O₄)(OH)(H₂O)₆]²⁺", "spin": "singlet", "coordination_number": 8, "shape": "square antiprismatic", "bonds_to_the_centre": [{"donor": "carboxyl O of C₃H₃O₄", "B3LYP-D4_lengths_Å": [2.288], "ωB97M-V_bond_orders": [0.66]}, {"donor": "OH", "B3LYP-D4_lengths_Å": [2.063], "ωB97M-V_bond_orders": [1.34]}, {"donor": "H₂O", "B3LYP-D4_lengths_Å": [2.464, 2.502, 2.505, 2.511, 2.537, 2.56], "ωB97M-V_bond_orders": [0.42, 0.39, 0.37, 0.37, 0.35, 0.33]}], "ωB97M-V_charges_e": {"Ce": 1.45, "C₃H₃O₄": -0.42, "H₂O, on average": 0.19, "OH": -0.17}, "the_ligands'_movable_protons_are_on": {"carboxyl O": 1}, "most_positive_proton": {"on": "O", "ωB97M-V_charge_e": 0.436, "B3LYP-D4_bond_length_Å": 0.971}, "ωB97M-V_levels_eV": {"highest filled": -10.827, "lowest empty": -2.04}, "ωB97M-V_dipole_D": 19.6, "ωB97M-V_SMD_solvation_energy_kJ_per_mol": -973.4, "B3LYP-D4_zero_point_energy_kJ_per_mol": 584.8, "symmetry_number": 0.5, "searched": {"relaxations by the learned potential": 880, "constitutions ranked by DFT": 128, "forms that DFT began to relax": 26}, "other_forms": [{"form": "[Ce(C₃H₃O₄)(OH)(H₂O)₆]²⁺", "spin": "singlet", "shape": "tricapped trigonal prismatic", "donors": {"carboxyl O of C₃H₃O₄": 2, "H₂O": 6, "OH": 1}, "the_ligands'_movable_protons_are_on": {"carboxyl O": 1}, "free_energy_above_it_with_no_outer_waters_kJ_per_mol": {"ωB97M-V": 0.8, "PBE0-D3(BJ)": 10.2, "r²SCAN-D4": 2.6, "LC-ωPBE-D3(BJ)": 6.4}}, {"form": "[Ce(C₃H₂O₄)(H₂O)₇]²⁺", "spin": "singlet", "shape": "tricapped trigonal prismatic", "donors": {"carboxyl O of C₃H₂O₄": 2, "H₂O": 7}, "free_energy_above_it_with_no_outer_waters_kJ_per_mol": {"ωB97M-V": 16.0, "PBE0-D3(BJ)": 20.3, "r²SCAN-D4": 9.8, "LC-ωPBE-D3(BJ)": 23.7}}, {"form": "[Ce(C₃H₃O₄)(OH)(H₂O)₅]²⁺", "spin": "singlet", "shape": "pentagonal bipyramidal", "donors": {"carboxyl O of C₃H₃O₄": 1, "H₂O": 5, "OH": 1}, "the_ligands'_movable_protons_are_on": {"carboxyl O": 1}, "free_energy_above_it_with_no_outer_waters_kJ_per_mol": {"ωB97M-V": 13.0, "PBE0-D3(BJ)": 8.0, "r²SCAN-D4": 15.8, "LC-ωPBE-D3(BJ)": 6.4}}], "B3LYP-D4_harmonic_wavenumbers_cm⁻¹": "8 15 40 56 62 67 82 92 97 107 116 124 131 134 138 143 147 158 162 169 183 190 200 214 219 230 239 252 262 273 280 307 320 325 335 350 370 398 413 437 458 471 476 477 503 520 565 591 620 632 658 770 807 868 917 959 986 1171 1191 1277 1364 1394 1409 1552 1557 1562 1563 1565 1599 1624 1731 3068 3128 3186 3386 3685 3741 3743 3747 3750 3754 3796 3801 3823 3824 3829 3831", "B3LYP-D4_atoms_Å": "Ce 0.000 0.000 0.000; O -1.678 0.400 -1.504; C -2.845 0.943 -1.512; O -3.618 0.927 -0.539; C -3.270 1.589 -2.817; C -2.346 2.673 -3.315; O -2.714 3.118 -4.511; O -1.388 3.134 -2.717; H -3.327 0.809 -3.594; H -4.277 2.022 -2.720; O 1.364 0.323 -2.076; O 2.332 0.596 0.716; O 0.188 -1.924 -0.720; O -2.138 -0.562 1.089; O 0.588 -1.387 2.041; O 0.171 2.422 -0.603; O -0.217 1.364 2.155; H -2.120 3.840 -4.798; H 1.912 1.123 -2.129; H 1.941 -0.416 -2.328; H 2.695 1.403 0.316; H 2.468 0.688 1.673; H 0.931 -2.538 -0.588; H -2.842 -0.009 0.646; H -2.208 -0.416 2.045; H 0.941 -0.890 2.797; H 1.209 -2.117 1.890; H -0.445 2.681 -1.333; H 0.002 3.036 0.128; H 0.454 2.057 2.262; H -1.073 1.813 2.247", "forms_compared_with_outer_waters": {"about": "Each is from its own search, and as DFT left it. Their free energies are by ωB97M-V and the learned potential's vibrations, and are unsure by about 10 kJ/mol. ", "forms": [{"form": "[Ce(C₃H₃O₄)(OH)(H₂O)₆]²⁺", "spin": "singlet", "shape": "dodecahedral", "donors": {"carboxyl O of C₃H₃O₄": 1, "H₂O": 6, "OH": 1}, "the_ligands'_movable_protons_are_on": {"carboxyl O": 1}, "free_energy_kJ_per_mol": 0}, {"form": "[Ce(C₃H₃O₄)(OH)(H₂O)₆]²⁺", "spin": "singlet", "shape": "tricapped trigonal prismatic", "donors": {"carboxyl O of C₃H₃O₄": 2, "H₂O": 6, "OH": 1}, "the_ligands'_movable_protons_are_on": {"carboxyl O": 1}, "free_energy_kJ_per_mol": 17}, {"form": "[Ce(C₃H₃O₄)(OH)(H₂O)₇]²⁺", "spin": "singlet", "shape": "tricapped trigonal prismatic", "donors": {"carboxyl O of C₃H₃O₄": 1, "H₂O": 7, "OH": 1}, "the_ligands'_movable_protons_are_on": {"carboxyl O": 1}, "free_energy_kJ_per_mol": 24}]}, "its_clusters_with_outer_waters": [{"hydrogen_bonds_given_to_the_outer_waters": 10, "hydrogen_bonds_taken_from_them": 1, "ωB97M-V_charge_on_them_e": 0.72, "B3LYP-D4_bonds_to_the_centre_Å": {"carboxyl O of C₃H₃O₄": [2.309], "OH": [2.057], "H₂O": [2.445, 2.471, 2.489, 2.523, 2.535, 2.587]}, "ωB97M-V_chemical_potential_less_that_with_no_outer_waters_kJ_per_mol": -24.3}], "the_first_cluster's_B3LYP-D4_atoms_Å": "Ce 0.000 0.000 0.000; O -2.077 0.285 -0.968; C -3.240 0.721 -0.647; O -3.731 0.612 0.492; C -4.031 1.412 -1.745; C -3.592 2.847 -1.958; O -4.550 3.610 -2.435; O -2.460 3.263 -1.730; H -3.863 0.890 -2.702; H -5.104 1.390 -1.522; O 0.614 -0.360 -2.433; O 2.358 0.683 -0.280; O 0.008 -2.048 -0.196; O -1.702 -0.560 1.777; O 1.257 -0.561 2.074; O 0.043 2.195 -1.367; O -0.318 1.947 1.444; H -4.227 4.557 -2.607; H 0.729 0.529 -2.807; H 1.512 -0.777 -2.460; H 2.602 1.306 -1.012; H 2.775 1.019 0.555; H 0.768 -2.635 -0.436; H -2.548 -0.135 1.465; H -1.502 -0.171 2.642; H 1.957 0.107 2.266; H 1.728 -1.436 2.022; H -0.882 2.515 -1.482; H 0.506 2.907 -0.877; H -0.217 1.841 2.428; H 0.215 2.733 1.191; O 2.262 -3.520 -0.749; H 2.718 -2.888 -1.353; H 2.273 -4.386 -1.184; O 3.228 1.382 2.151; H 4.122 1.164 2.508; H 2.918 2.197 2.608; O 3.850 3.688 0.012; H 3.802 3.208 -0.845; H 4.004 2.992 0.673; O 4.692 0.315 -3.698; H 4.542 0.254 -4.656; H 5.658 0.340 -3.597; O 1.221 4.035 0.510; H 0.933 4.938 0.307; H 2.189 3.983 0.280; O 2.046 3.640 3.225; H 2.503 4.378 3.656; H 1.708 3.986 2.371; O 3.155 -1.327 -2.054; H 3.102 -0.725 -1.282; H 3.773 -0.885 -2.677; O 5.714 0.762 3.128; H 6.413 0.860 2.462; H 5.787 -0.161 3.421; O -3.876 6.095 -2.918; H -3.458 6.522 -2.153; H -3.225 6.179 -3.633; O 3.269 2.236 -2.292; H 3.791 1.622 -2.859; H 2.619 2.656 -2.876; O 0.104 1.886 4.098; H 0.835 2.536 3.984; H 0.542 1.060 4.358; O 2.534 -2.936 1.931; H 2.536 -3.214 0.985; H 3.468 -2.860 2.177"}, {"species": "[Ce(C₃H₂O₄)(OH)(H₂O)₄]⁺", "spin": "singlet", "coordination_number": 7, "shape": "distorted pentagonal bipyramidal", "opposite_each_other": ["H₂O and OH"], "bonds_to_the_centre": [{"donor": "carboxyl O of C₃H₂O₄", "B3LYP-D4_lengths_Å": [2.245, 2.25], "ωB97M-V_bond_orders": [0.73, 0.73]}, {"donor": "OH", "B3LYP-D4_lengths_Å": [2.08], "ωB97M-V_bond_orders": [1.28]}, {"donor": "H₂O", "B3LYP-D4_lengths_Å": [2.505, 2.507, 2.521, 2.543], "ωB97M-V_bond_orders": [0.38, 0.36, 0.35, 0.34]}], "ωB97M-V_charges_e": {"Ce": 1.47, "C₃H₂O₄": -1.08, "OH": -0.21, "H₂O, on average": 0.21}, "most_positive_proton": {"on": "O", "ωB97M-V_charge_e": 0.437, "B3LYP-D4_bond_length_Å": 0.972}, "ωB97M-V_levels_eV": {"highest filled": -10.173, "lowest empty": -1.757}, "ωB97M-V_dipole_D": 27.89, "ωB97M-V_SMD_solvation_energy_kJ_per_mol": -576.1, "B3LYP-D4_zero_point_energy_kJ_per_mol": 419.5, "symmetry_number": 1, "searched": {"relaxations by the learned potential": 440, "constitutions ranked by DFT": 64, "forms that DFT began to relax": 18}, "other_forms": [{"form": "[CeO(C₃H₃O₄)(H₂O)₅]⁺", "spin": "singlet", "shape": "pentagonal bipyramidal", "donors": {"carboxyl O of C₃H₃O₄": 1, "H₂O": 5, "O": 1}, "the_ligands'_movable_protons_are_on": {"carboxyl O": 1}, "free_energy_above_it_with_no_outer_waters_kJ_per_mol": {"ωB97M-V": 10.5, "PBE0-D3(BJ)": 14.6, "r²SCAN-D4": 30.8, "LC-ωPBE-D3(BJ)": -4.1}}, {"form": "[Ce(C₃H₃O₄)(OH)₂(H₂O)₅]⁺", "spin": "singlet", "shape": "dodecahedral", "donors": {"carboxyl O of C₃H₃O₄": 1, "H₂O": 5, "OH": 2}, "the_ligands'_movable_protons_are_on": {"carboxyl O": 1}, "free_energy_above_it_with_no_outer_waters_kJ_per_mol": {"ωB97M-V": 20.3, "PBE0-D3(BJ)": 28.2, "r²SCAN-D4": 17.6, "LC-ωPBE-D3(BJ)": 32.9}}], "B3LYP-D4_harmonic_wavenumbers_cm⁻¹": "17 33 36 48 59 69 78 80 88 92 98 106 117 126 134 140 151 193 211 216 234 255 258 269 302 304 322 327 334 390 411 444 446 449 459 483 504 554 646 703 793 951 968 971 1160 1278 1297 1371 1389 1556 1558 1565 1566 1629 1656 3048 3164 3736 3742 3745 3748 3754 3818 3822 3826 3829", "B3LYP-D4_atoms_Å": "Ce 0.000 0.000 0.000; O -2.014 -0.719 -0.701; C -2.860 -0.479 -1.656; O -3.981 -0.990 -1.694; C -2.397 0.446 -2.774; C -1.668 1.708 -2.332; O -0.759 1.570 -1.414; O -1.921 2.794 -2.856; H -1.674 -0.134 -3.377; H -3.244 0.710 -3.417; O -0.773 0.781 1.765; O 0.019 -2.498 0.205; O 1.908 -0.763 1.498; O 1.846 1.709 -0.166; O 1.031 -0.775 -2.148; H -1.640 1.220 1.820; H 1.811 2.285 -0.947; H -0.516 -2.975 -0.451; H 2.307 -0.058 2.035; H 1.691 -1.482 -2.061; H 2.651 -1.205 1.055; H 0.870 -2.963 0.247; H 1.453 -0.079 -2.678; H 2.757 1.376 -0.119", "forms_compared_with_outer_waters": {"about": "Each is from its own search, and as DFT left it. Their free energies are by ωB97M-V and the learned potential's vibrations, and are unsure by about 10 kJ/mol. ", "forms": [{"form": "[Ce(C₃H₂O₄)(OH)(H₂O)₄]⁺", "spin": "singlet", "shape": "pentagonal bipyramidal", "donors": {"carboxyl O of C₃H₂O₄": 2, "OH": 1, "H₂O": 4}, "free_energy_kJ_per_mol": 0}, {"form": "[Ce(C₃H₃O₄)(OH)₂(H₂O)₅]⁺", "spin": "singlet", "shape": "square antiprismatic", "donors": {"carboxyl O of C₃H₃O₄": 1, "H₂O": 5, "OH": 2}, "the_ligands'_movable_protons_are_on": {"carboxyl O": 1}, "free_energy_kJ_per_mol": 15}, {"form": "[Ce(C₃H₃O₄)(OH)₂(H₂O)₅]⁺", "spin": "singlet", "shape": "dodecahedral", "donors": {"carboxyl O of C₃H₃O₄": 1, "H₂O": 5, "OH": 2}, "the_ligands'_movable_protons_are_on": {"carboxyl O": 1}, "free_energy_kJ_per_mol": 20}]}, "its_clusters_with_outer_waters": [{"hydrogen_bonds_given_to_the_outer_waters": 9, "hydrogen_bonds_taken_from_them": 4, "ωB97M-V_charge_on_them_e": 0.45, "B3LYP-D4_bonds_to_the_centre_Å": {"carboxyl O of C₃H₂O₄": [2.302, 2.319], "OH": [2.064], "H₂O": [2.467, 2.478, 2.484, 2.523]}, "ωB97M-V_chemical_potential_less_that_with_no_outer_waters_kJ_per_mol": -12.4}], "the_first_cluster's_B3LYP-D4_atoms_Å": "Ce 0.000 0.000 0.000; O -2.101 -0.377 -0.861; C -2.722 -0.138 -1.967; O -3.885 -0.504 -2.180; C -1.947 0.607 -3.050; C -1.190 1.832 -2.558; O -0.481 1.707 -1.495; O -1.263 2.895 -3.203; H -1.187 -0.097 -3.433; H -2.614 0.879 -3.875; O -0.689 0.721 1.808; O -0.579 -2.392 0.340; O 1.917 -0.971 1.322; O 1.851 1.647 -0.021; O 1.302 -1.031 -1.824; H -0.143 1.440 2.224; H 1.982 2.152 -0.872; H -0.638 -2.814 -0.553; H 2.271 -0.403 2.054; H 2.186 -1.287 -1.457; H 2.658 -1.071 0.682; H 0.061 -2.934 0.864; H 1.505 -0.405 -2.578; H 2.760 1.419 0.290; O 4.916 -3.784 -0.356; H 5.090 -3.967 0.581; H 4.329 -4.503 -0.639; O 0.532 4.874 -2.663; H 0.579 5.420 -3.463; H -0.167 4.195 -2.851; O 4.637 0.105 -2.912; H 5.222 -0.324 -3.556; H 3.771 0.221 -3.372; O 4.428 1.011 0.776; H 5.130 1.558 0.392; H 4.457 0.152 0.301; O 5.100 2.817 -2.403; H 5.530 2.927 -1.541; H 5.055 1.843 -2.546; O 3.067 0.711 3.119; H 3.767 0.903 2.454; H 3.522 0.383 3.910; O 3.818 -1.302 -0.710; H 4.236 -2.193 -0.617; H 4.207 -0.876 -1.514; O 2.064 0.656 -3.717; H 1.650 0.740 -4.588; H 2.074 1.564 -3.306; O 1.126 2.657 2.582; H 1.354 2.637 1.631; H 1.804 2.063 2.971; O 1.315 -3.588 1.924; H 1.703 -2.687 1.846; H 1.933 -4.168 1.455; O -0.490 -3.120 -2.288; H -0.069 -3.960 -2.526; H 0.229 -2.451 -2.317; O 2.352 2.899 -2.317; H 1.835 3.727 -2.479; H 3.317 3.094 -2.350"}], "run_times": ["a search by a learned potential (OrbMol-v2, with a cheap continuum), with single points by B3LYP-D4 in C-PCM water in PySCF (37 atoms): 1,326 s on 16 vCPUs (AMD EPYC).", "relaxation of the likeliest forms by B3LYP-D4 in C-PCM water, in PySCF, 6 runs (31 to 34 atoms): 1,365 to 3,143 s each on 16 vCPUs (AMD EPYC, Intel Xeon).", "a search by a learned potential (OrbMol-v2, with a cheap continuum), with single points and forces by B3LYP-D4 in C-PCM water in PySCF, 3 runs (33 to 34 atoms): 1,291 to 1,646 s each on 16 vCPUs (AMD EPYC, Intel Xeon).", "a search by a learned potential (OrbMol-v2, with a cheap continuum and a closed-shell stand-in for the centre), with single points and forces by B3LYP-D4 in C-PCM water in PySCF, 2 runs (33 to 34 atoms): 2,013 to 2,084 s each on 16 vCPUs (AMD EPYC).", "a search by a learned potential (OrbMol-v2, with a cheap continuum), with single points by B3LYP-D4 in C-PCM water in PySCF (3 atoms): 18 s on 8 vCPUs (AMD EPYC).", "relaxation of the likeliest forms by B3LYP-D4 in C-PCM water, in PySCF (3 atoms): 17 s on 4 vCPUs (AMD EPYC).", "vibrations by B3LYP-D4 in C-PCM water, in PySCF (3 atoms): 5 s on 4 vCPUs (AMD EPYC).", "def2-TZVPD single points in PySCF, in four functionals in SMD water, and in ωB97M-V also in C-PCM and a vacuum (3 atoms): 11 s on 4 vCPUs (AMD EPYC).", "def2-TZVPD single points in PySCF, in four functionals in SMD water, and in ωB97M-V also in C-PCM and a vacuum, 16 runs (24 to 34 atoms): 854 to 3,306 s each on 8 vCPUs (AMD EPYC, Intel Xeon).", "vibrations by B3LYP-D4 in C-PCM water, in PySCF, 5 runs (28 to 31 atoms): 1,273 to 2,008 s each on 32 vCPUs (AMD EPYC, Intel Xeon).", "a search for forms with more bound waters by a learned potential (OrbMol-v2, with a cheap continuum), with single points by B3LYP-D4 in C-PCM water in PySCF, 2 runs (33 to 34 atoms): 114 to 154 s each on 16 vCPUs (AMD EPYC).", "a search of outer waters by a learned potential (OrbMol-v2, with a cheap continuum), 6 runs (60 to 70 atoms): 1,744 to 2,102 s each on 32 vCPUs (AMD EPYC).", "relaxation with outer waters by B3LYP-D4 in C-PCM water, in PySCF, 12 runs (60 to 70 atoms): 1,538 to 4,662 s each on 32 vCPUs (AMD EPYC, Intel Xeon).", "a search of outer waters by a learned potential (OrbMol-v2, with a cheap continuum), with a closed-shell stand-in for the centre, 6 runs (60 to 70 atoms): 1,333 to 2,644 s each on 32 vCPUs (AMD EPYC, Intel Xeon).", "def2-TZVPD single points in PySCF, in three functionals in SMD water, 5 runs (66 to 70 atoms): 1,820 to 2,615 s each on 60 vCPUs (AMD EPYC, Intel Xeon).", "vibrations with outer waters by B3LYP-D4 in C-PCM water, in PySCF, 9 runs (60 to 67 atoms): 2,812 to 8,343 s each on 32 vCPUs (AMD EPYC, Intel Xeon).", "vibrations by B3LYP-D4 in C-PCM water, in PySCF, 2 runs (24 to 27 atoms): 1,576 to 2,263 s each on 16 vCPUs (AMD EPYC, Intel Xeon).", "def2-TZVPD single points in PySCF, in three functionals in SMD water (60 atoms): 3,296 s on 32 vCPUs (Intel Xeon)."]}